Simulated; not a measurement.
{"formula": "K4Na2Fe(HF2)3F6", "space_group": "P2", "property": "relaxed structure and formation energy", "method": {"name": "r²SCAN+U (U = 2.5 eV on Fe)", "program": "dft", "known_error": "On oxides and halides with a U in our tests, it missed measured formation enthalpies by 0.03 eV per atom and volumes by 1% on average. Its competing phases and elements may have used any of our builds. Put on one zero, their energies agreed within 0.13 meV per atom in nine of ten, but about one magnetic run in fifty ended in another state."}, "notes": ["The hull is built from a list of measured and predicted phases of these elements, in the same method. Most of those were relaxed by a learned potential and then loosely by DFT, which in a few left the potential's cell as it was.", "The energies of the metals with a U, and of O₂, F₂ and Cl₂, each have a shift that is fitted to measured formation enthalpies.", "In our tests on fluorides of Cr and Co, the method favoured the metal's higher valence by about 0.2 eV per metal atom, which bears on the energy above the hull.", "A label such as K1 counts that element's sites, in the structure's order.", "In our tests on five chlorides and bromides, the gap in r²SCAN with a U was up to 1.5 eV too narrow. We have tested no fluoride, whose gap may be several eV too narrow.", "r²SCAN+U can choose the wrong magnetic order, or give one to a crystal that really has none."], "caution": "Some of these results are doubtful; see the notes after them.", "structure": {"cell": {"a": 5.8, "b": 5.936, "c": 8.403, "beta": 94.08}, "sites": [["K", "2e", 0.0661, 0, 0.7619], ["K", "2e", 0.4795, 0.4865, 0.2656], ["Na", "1a", 0, 0.5109, 0], ["Na", "1d", 0.5, 0.9872, 0.5], ["Fe", "1b", 0, 0.4903, 0.5], ["H", "1c", 0.5, 0.2629, 0], ["H", "2e", 0.3618, 0.893, 0.1283], ["F", "2e", -0.0005, 0.4892, 0.7315], ["F", "2e", 0.237, 0.719, 0.5135], ["F", "2e", 0.2372, 0.2587, 0.5119], ["F", "2e", 0.2511, 0.7947, 0.0381], ["F", "2e", 0.3038, 0.2797, 0.9844], ["F", "2e", 0.4614, 0.9775, 0.2361]], "relaxed_in": "r²SCAN+U (U = 2.5 eV on Fe)", "before_relaxation": {"source": "a calculated one from the Materials Project", "space_group": "P2", "cell": {"a": 5.882, "b": 6.139, "c": 8.549, "beta": 94}, "sites": [["K", "2e", 0.0481, 0, 0.7604], ["K", "2e", 0.4927, 0.4914, 0.2631], ["Na", "1a", 0, 0.5056, 0], ["Na", "1d", 0.5, 0.9894, 0.5], ["Fe", "1b", 0, 0.4949, 0.5], ["H", "1c", 0.5, 0.2508, 0], ["H", "2e", 0.3708, 0.8776, 0.1269], ["F", "2e", 0.0101, 0.4908, 0.731], ["F", "2e", 0.2343, 0.7213, 0.5069], ["F", "2e", 0.2375, 0.265, 0.5061], ["F", "2e", 0.2565, 0.7833, 0.0381], ["F", "2e", 0.3041, 0.2676, 0.9911], ["F", "2e", 0.4719, 0.9581, 0.2335]]}}, "values": {"formation_energy_eV_per_atom": -2.652, "energy_above_hull_meV_per_atom": 21, "band_gap_eV": 3.95, "gap_is_direct": false, "least_direct_gap_eV": 4.85, "density_g_per_cm3": 2.81, "volume_Å3_per_atom": 13.12, "magnetic_order": "ferromagnetic", "kind_of_order_is_decided_in_this_method": false, "net_moment_μB_per_formula_unit": 5.0, "dimensions_of_bonding": 3, "is_polar": true, "nearest_neighbours_Å": {"H–F": 1.12, "Fe–F": 1.93, "Na–F": 2.21, "K–F": 2.74}, "neighbours": {"K1": "11 F at 2.74 to 3.26 Å [1 more F at 3.54 Å]", "K2": "11 F at 2.75 to 3.03 Å [1 more F at 3.59 Å]", "Na1": "6 F (2 at 2.23, 2 at 2.24 and 2 at 2.26 Å) [NaF₆ octahedron, angles 82 to 105°]", "Na2": "6 F (4 at 2.21 and 2 at 2.23 Å) [NaF₆ octahedron]", "Fe": "6 F (2 at 1.93, 2 at 1.94 and 2 at 1.95 Å) [FeF₆ octahedron]", "H1 and H2": "2 F at 1.12 to 1.15 Å (170 to 171° apart)", "F1, F2 and F3": "1 Fe at 1.93 to 1.95 Å, 1 Na at 2.21 to 2.26 Å and 4 K at 2.75 to 3.26 Å", "F4 and F5": "1 H at 1.12 to 1.14 Å, 1 Na at 2.23 to 2.24 Å and 3 K at 2.77 to 2.90 Å", "F6": "1 H at 1.15 Å, 1 Na at 2.21 Å and 4 K at 2.74 to 3.06 Å"}, "shortest_distances_of_other_pairs_Å": {"K–Na": 3.44, "K–Fe": 3.49, "K–K": 3.93}, "lowest_mixture_of_other_formulas": [{"formula": "K2NaFeF6", "space_group": "Fm-3m", "share_of_atoms": 0.455, "formation_energy_eV_per_atom": -2.97, "structure_is_from": "the Materials Project"}, {"formula": "KHF2", "space_group": "I4/mcm", "share_of_atoms": 0.364, "formation_energy_eV_per_atom": -2.438, "structure_is_from": "the Materials Project"}, {"formula": "NaHF2", "space_group": "R-3m", "share_of_atoms": 0.182, "formation_energy_eV_per_atom": -2.398, "structure_is_from": "the Materials Project"}], "energy_above_that_mixture_meV_per_atom": 21}, "notes_on_the_results": {"notes": ["DFT reaches this structure both by itself and after a learned potential has taken the relaxation's first steps. No distortion of lower symmetry was looked for, except any that an order of spins or orbitals brings, so the crystal may be unstable against one.", "Another state ties with parallel spins, which are shown by convention.", "The lowest orders that were compared lie within 1 meV per magnetic atom of each other, so in this method the crystal would order only below about 10 K, if at all, unless other pairs of spins couple more strongly.", "Through its 6 F, Na1 shares corners with 2 Fe. Through its 6 F, Na2 shares corners with 4 Fe. Through its 6 F, Fe shares corners with 6 Na. That count leaves out K.", "The formation energy is relative to bcc K, bcc Na, Fe's fitted energy, H₂ molecules and F₂'s fitted energy.", "No other structure of this formula was found to lie lower.", "The magnetic order is undecided, since the lowest states are too close to rank with confidence.", "The gap depends on the order: in r²SCAN+U and on the same k-points, another state, with opposed spins and no net moment, has a gap that is 0.11 eV wider.", "Occupations of the d shells' natural orbitals, out of 1 for each spin, with U = 2.5 eV on Fe: Fe, majority 1.00 × 2, 0.99 × 3 and minority 0.21 × 2, 0.08 × 3.", "The band gap runs from the top of the valence bands at the zone-boundary point k = (0, 0, 0.5) in the majority spin to the bottom of the conduction bands at Γ in the other. The least direct gap within one spin lies at Γ. Here k is in the reciprocal axes of the conventional cell."]}, "run_times": {"relaxation_and_ground_state": ["The learned potential PET-OMat, first guess at the structure, which DFT may not use (22 atoms): 7 s on 4 vCPUs (AMD EPYC).", "r²SCAN+U single point, 6 runs (22 atoms, spin-polarised): from 25 s (36 k-points, light settings) to 53 s (36 k-points) on 4 vCPUs (Intel Xeon), summing to 3.6 min.", "r²SCAN+U single point, 10 runs (spin-polarised): from 6 s (44 atoms, 18 k-points, light settings) to 40 s (22 atoms, 150 k-points) on 16 vCPUs, summing to 3.1 min.", "r²SCAN+U relaxation, 2 runs (22 atoms, spin-polarised): 16 s (36 k-points, 7 steps) and 16 s (24 k-points, 5 steps) on 16 vCPUs (Intel Xeon).", "r²SCAN+U single point (22 atoms, 36 k-points, light settings): 24 s on 4 vCPUs (Intel Xeon).", "r²SCAN+U single point with band energies, 2 runs (22 atoms, 150 k-points, spin-polarised): 50 s (bands at 97 k-points) and 55 s (bands at 15 k-points) on 16 vCPUs (Intel Xeon).", "Together these used 1.7 vCPU-hours."]}}